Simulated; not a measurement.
{"formula": "Ti3Ni2Pd3", "space_group": "Immm", "property": "Bader charges", "method": {"name": "r²SCAN, with Bader's analysis of the density", "program": "our DFT code", "known_error": "In our tests on over 100 crystals, our DFT code's and VASP's mean charges of an element differed by 0.01 e in the median, and by about 0.3 e at most, in perchlorates, where our DFT code's match a calculation with all the electrons."}, "notes": ["Sites are numbered by element in the order of the structure's list, and are given only where an element's atoms differ by 0.05 e or more.", "A Bader charge is not an oxidation state: in a salt it's usually smaller, and in an alloy it also counts how the atoms share the space.", "Our own script averages the atoms' charges, and gives any maximum of the density on a bond between two like atoms of a non-metal or metalloid to those atoms.", "Electrons between the atoms, as in an electride, count as an atom's unless the density has a maximum there.", "The remaining notes are on the crystal's structure and ground state.", "r²SCAN can give a metal moments that are too large, or that the real one lacks, and can choose the wrong order."], "caution": "The crystal's structure or ground state is in some doubt; see the notes after the results.", "values": {"mean_charges_e": {"Ti": 1.39, "Ni": -0.47, "Pd": -1.08}, "charges_of_unlike_sites_e": {"Ti1": 1.31, "Ti2": 1.42, "Pd1": -1.19, "Pd2": -1.02}, "mean_basin_volumes_Å3": {"Ti": 10.1, "Ni": 13.0, "Pd": 18.8}}, "structure": {"cell": {"a": 3.689, "b": 3.871, "c": 15.767}, "sites": [["Ti", "2a", 0, 0, 0], ["Ti", "4j", 0.5, 0, 0.3569], ["Ni", "4i", 0, 0, 0.2509], ["Pd", "2c", 0.5, 0.5, 0], ["Pd", "4j", 0.5, 0, 0.1288]], "relaxed_in": "r²SCAN", "starting_structure": "a calculated one from the Alexandria database"}, "ground_state": {"method": "r²SCAN", "program": "our DFT code", "energy_above_hull_meV_per_atom": 61, "magnetic_order": "antiferromagnetic", "kind_of_order_is_decided_in_this_method": false}, "notes_on_the_results": {"notes": ["The remaining notes are on the crystal's structure and ground state.", "The magnetic order is undecided, since the lowest states are too close to rank with confidence."]}, "run_times": {"this_property": ["Our DFT code, r²SCAN single point with Bader charges (16 atoms, 400 k-points, spin-polarised): 71 s on 16 vCPUs (AMD EPYC)."]}}